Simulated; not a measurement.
{"formula": "Rb4P2S6·6H2O", "space_group": "P2_1/c", "property": "a calculation that gave no result", "of": {"calculation": "Bader's analysis"}, "method": {"name": "Bader's analysis, for the crystal as relaxed in r²SCAN", "program": "dft"}, "notes": ["The remaining notes are on the crystal's structure and ground state.", "The gap in r²SCAN is typically 20 to 30% too narrow, by our tests."], "structure": {"cell": {"a": 9.101, "b": 12.833, "c": 9.164, "beta": 114.94}, "sites": [["Rb", "4e", 0.1077, 0.1881, 0.1766], ["Rb", "4e", 0.3516, 0.6343, 0.8984], ["H", "4e", 0.2214, 0.5507, 0.4722], ["H", "4e", 0.3734, 0.6238, 0.5455], ["H", "4e", 0.3956, 0.0304, 0.1647], ["H", "4e", 0.3796, 0.1553, 0.8321], ["H", "4e", 0.4121, 0.158, 0.0141], ["H", "4e", 0.4565, 0.605, 0.2532], ["P", "4e", 0.1127, 0.5007, 0.1179], ["O", "4e", 0.2951, 0.5848, 0.5718], ["O", "4e", 0.4253, 0.1023, 0.2036], ["O", "4e", 0.4432, 0.1904, 0.9345], ["S", "4e", 0.0466, 0.0585, 0.7867], ["S", "4e", 0.1819, 0.652, 0.1584], ["S", "4e", 0.2728, 0.0914, 0.5773]], "relaxed_in": "r²SCAN", "starting_structure": "a calculated one from the Materials Project"}, "ground_state": {"method": "r²SCAN", "program": "dft", "energy_above_hull_meV_per_atom": 6, "magnetic_order": "none"}, "notes_on_the_results": {"notes": ["The DFT code has no result, since this run didn't finish."]}, "run_times": {"this_calculation": ["r²SCAN single point with Bader charges, stopped by an error, 3 runs (60 atoms, 48 k-points): 3.8 to 5.3 min each on 16 vCPUs (AMD EPYC), summing to 13 min."]}}